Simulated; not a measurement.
{"material": "amorphous Si₂N₂O", "defect": "Eu in place of Si", "method": "These results are calculated by density functional theory, in the hybrid HSE06 unless a key names another functional. The film is modelled by 6 periodic cells, with no surface, which were chosen from 32 for a low energy, a wide gap and few dangling bonds. First the learned potential PET-MAD-S 1.6 quenched 1 from the melt at about 60 K/ps, with springs to keep hot anions from pairing; learned NEP potentials quenched 5 from the melt at about 4 K/ps and a chosen density, with springs against gas molecules, and the learned PET-MAD-S 1.6 annealed those. r²SCAN then aged each by keeping whichever of over 100 local disturbances lowered it, and r²SCAN+rVV10 relaxed it to zero stress. Plain r²SCAN then relaxed its atoms once more. Each site is a random Si atom of a cell. The film only relaxes about the defect, and isn't melted or annealed with it, so an impurity that was there during growth may be bonded otherwise. Our plane-wave PAW DFT code relaxed each charge at fixed volume and spin, first in r²SCAN (500 eV) from distorted starts and from the neighbouring charges' structures, and then in HSE06 (450 eV) from the best of those, at the k-point (¼, ¼, ¼), with Γ too for the band edges. Spin–orbit coupling and zero-point motion are left out. Charged cells have Kumagai and Oba's correction, and vertical levels that of Gake et al., both in our own code, with the film's dielectric constants from perturbation theory in r²SCAN, at Γ in one to three of its cells.", "known_error": "In our tests, mostly on vacancies, H and main-group guests in oxides and nitrides, a site's thermodynamic level in HSE06 moved by 0.05 eV in VASP at the same structures (root mean square), by 0.2 in a cell four times as large, and by 0.2 with 60% more starts, which moved a mean of six sites by 0.1. Most hardly moved, and a few by 1 eV or more. Those starts moved HSE06's vertical levels by 0.4 eV, and formation energies in both HSE06 and r²SCAN by 0.2, apart from two sites in Si₃N₄. Where we compared them, HSE06's gaps of such cells lay from about 1.5 eV under measured ones (SiO₂ and AlN) to about 1 over (Nb₂O₅), so whether a level near an edge is in a real film's gap isn't settled.", "check_against_measurements": "We found no measured level of an identified defect in an amorphous nitride. In HSE06, eleven vertical levels in amorphous oxides were 0.9 eV from measured absorption, photoemission and detrapping energies (root mean square), which misses our bar of 0.6, though an absorption also has the attraction that these leave out. The error in a change was 1.2 eV, against 2.1 for predicting none. HSE06's thermodynamic levels in two silicate glasses failed against redox potentials in melts: under 80% of pairs were in order, and changes were worse than predicting none. A melt compensates each charge and these cells don't, and the errors follow the defect's charge, by about 1 eV for each unit.", "warnings": ["Where a relaxed state has an unpaired hole on the film's anions, its spin was only tried parallel to the 4f shell's."], "definitions": "A level is the Fermi level at which two relaxed charges are equal in energy, whatever barrier lies between them. A vertical level keeps the atoms of its first charge, and has no attraction between electron and hole. Each method's edges are its own highest filled and lowest empty levels of the same cell with nothing added. They can be tail states, and they and the film's own traps can lie on the miscoordinated atoms that a fast quench leaves. U is the level at which a charge gains an electron less that at which it loses one. It is given only at sites where every carrier is on or beside the defect, and the spin on the Eu changes in both steps with no bond between anions made or broken, so its mean needn't be the difference of the mean levels. A carrier counts as spread if under about half of it lies in a sphere of 15 atoms' volume. So small a cell can't hold a shallow, hydrogen-like state. A state with no unpaired electron is spin-restricted. Each method has its own state of each charge, which is the lowest that it found, except that one with a spread carrier has to be 0.7 eV lower to count, and one with a carrier trapped elsewhere 0.5 eV. Charges that weren't tried can be lower, as the film itself can trap further carriers. A bond is any contact within 0.45 Å of the covalent radii's sum that no third atom bridges at over 80°. Formation energies have the Fermi level at the method's own valence edge, and exchange atoms with distorted bcc Eu and Si. They leave out what the glass itself gained, where undoing the defect shows a gain. If the Eu held all the change, its formal valence would be the charge plus 4. An atom's spin or share is that in its Voronoi cell.", "charges_tried": ["0", "−1", "−2"], "site": "3 of 6", "place_angstrom": [0.76, 10.09, 9.39], "bonds_of_the_Si_that_was_there_in_r2scan": "N at 1.70, N at 1.73, N at 1.76, N at 1.77 Å", "the_host_cells_atoms_by_number_of_bonds_in_r2scan": {"N": {"2": 1, "3": 42, "4": 1}, "O": {"2": 22}, "Si": {"4": 44}}, "structure_before_relaxing_made_from_the_r2scan_host": {"lattice_angstrom": [[10.882, 0.043, 0.028], [0.043, 10.531, -0.112], [0.028, -0.112, 10.928]], "positions_angstrom": {"N1": [3.54, 1.75, 7.59], "N2": [4.37, 1.35, 4.31], "N3": [6.91, 5.54, 5.62], "N4": [8.77, 7.48, 9.7], "N5": [7.25, 0.51, 3.97], "N6": [9.35, 7.92, 1.51], "N7": [2.83, 6.59, 3.69], "N8": [6.58, 8.0, 3.61], "N9": [4.87, 3.47, 5.88], "N10": [1.33, 0.74, 10.61], "N11": [2.66, 8.43, 6.0], "N12": [3.5, 10.51, 1.54], "N13": [9.22, 5.3, 0.28], "N14": [0.47, 10.29, 5.78], "N15": [8.69, 10.05, 10.65], "N16": [6.85, 6.48, 1.31], "N17": [10.92, 7.11, 3.71], "N18": [3.89, 5.09, 1.37], "N19": [2.04, 6.16, 10.32], "N20": [1.95, 9.88, 8.11], "N21": [6.34, 1.31, 6.62], "N22": [5.47, 5.63, 9.98], "N23": [1.88, 7.98, 1.6], "N24": [10.77, 5.55, 8.6], "N25": [2.93, 4.0, 3.85], "N26": [4.69, 7.68, 1.34], "N27": [8.09, 1.67, 8.77], "N28": [4.8, 7.43, 5.56], "N29": [6.72, 2.89, 4.08], "N30": [7.58, 9.65, 8.17], "N31": [2.05, 2.85, 5.73], "N32": [10.25, -0.04, 8.55], "N33": [5.35, 5.42, 3.75], "N34": [8.02, 5.11, 8.52], "N35": [9.54, 5.86, 6.01], "N36": [0.86, 2.49, 1.92], "N37": [0.3, 8.65, 10.29], "N38": [3.69, 9.12, 3.49], "N39": [1.55, 3.73, 10.6], "N40": [7.3, 3.44, 10.73], "N41": [10.88, 4.27, 4.09], "N42": [4.73, 9.72, 7.41], "N43": [5.84, 3.13, 8.7], "N44": [8.96, 3.05, 2.29], "O45": [6.29, 0.71, 10.39], "O46": [0.34, 7.77, 7.07], "O47": [1.95, 0.72, 3.89], "O48": [6.03, 8.27, 9.91], "O49": [2.86, 8.91, 10.51], "O50": [10.34, 1.63, 4.09], "O51": [3.95, 7.26, 8.25], "O52": [1.28, 5.48, 6.0], "O53": [9.19, 1.22, 6.46], "O54": [0.64, 2.01, 7.7], "O55": [7.22, 1.41, 1.57], "O56": [8.78, 5.78, 3.1], "O57": [8.95, 8.87, 4.18], "O58": [8.04, 3.49, 6.53], "O59": [10.03, 2.57, 10.71], "O60": [1.28, 5.42, 1.89], "O61": [6.84, 9.31, 5.75], "O62": [6.55, 7.17, 7.9], "O63": [6.74, 9.43, 1.44], "O64": [3.84, 0.51, 9.84], "O65": [0.08, 9.72, 2.98], "O66": [2.2, 4.15, 8.12], "Si67": [9.97, 5.73, 4.25], "Si68": [1.35, 4.88, 9.32], "Si69": [1.69, 7.78, 10.83], "Si70": [1.44, 6.79, 2.74], "Si71": [4.1, 8.18, 6.9], "Si72": [7.39, 8.16, 8.93], "Si73": [6.05, 1.45, 4.75], "Si74": [6.26, 7.97, 1.94], "Si75": [8.14, 5.13, 6.73], "Si76": [8.88, 3.58, 0.58], "Si77": [2.27, 5.05, 0.65], "Si78": [10.57, 2.9, 3.01], "Si79": [2.83, 0.15, 0.1], "Si80": [5.19, 6.1, 0.76], "Si81": [2.08, 2.7, 7.38], "Si82": [3.43, 8.73, 1.81], "Si83": [6.05, 4.27, 4.82], "Si84": [6.04, 6.73, 4.68], "Si85": [7.97, 2.02, 7.12], "Si86": [3.78, 5.25, 3.12], "Si87": [1.28, 9.05, 6.69], "Si88": [0.08, 6.16, 6.92], "Si89": [3.43, 7.88, 4.6], "Si90": [3.47, 0.17, 8.29], "Si91": [5.33, 7.04, 9.05], "Si92": [7.73, 2.02, 2.98], "Si93": [10.62, 0.82, 7.11], "Si94": [6.78, 2.12, 9.77], "Si95": [1.5, 4.24, 4.89], "Si96": [6.36, 10.09, 7.05], "Si97": [6.67, 4.49, 9.46], "Si98": [7.17, 0.12, 0.64], "Si99": [3.39, 0.25, 3.37], "Si100": [0.43, 0.3, 4.22], "Si101": [3.54, 2.79, 4.89], "Si102": [10.03, 8.44, 3.06], "Si103": [8.55, 6.32, 1.54], "Si104": [0.7, 2.42, 0.31], "Si105": [5.05, 2.54, 7.3], "Si106": [9.27, 5.8, 9.52], "Si107": [8.68, 0.1, 9.11], "Si108": [9.56, 8.53, 10.86], "Si109": [7.42, 9.37, 4.25], "Eu110": [0.76, 10.09, 9.39]}}, "gap_in_hse06_ev": 4.23, "gap_in_r2scan_ev": 3.28, "levels": [{"charges": "0/−1", "above_valence_edge_in_hse06_ev": 1.06, "below_conduction_edge_in_hse06_ev": 3.17, "above_valence_edge_in_r2scan_ev": 0.41, "notes_on_hse06": ["Here a carrier lies mainly on the film's atoms beyond the defect's first neighbours at charge 0, in a trap that the film has anyway or that the defect made."]}, {"charges": "−1/−2", "above_valence_edge_in_hse06_ev": 3.3, "below_conduction_edge_in_hse06_ev": 0.93, "above_valence_edge_in_r2scan_ev": 2.51}], "vertical_levels": [{"from_charge": "−1", "to_charge": "−2", "above_valence_edge_in_hse06_ev": 4.15, "below_conduction_edge_in_hse06_ev": 0.08}, {"from_charge": "−2", "to_charge": "−1", "above_valence_edge_in_hse06_ev": 2.41, "below_conduction_edge_in_hse06_ev": 1.83}], "states_in_hse06": [{"charge": "0", "unpaired_electrons": 7, "carriers": "some trapped elsewhere in the film", "lowest_of_the_charges_tried_at_fermi_levels": "below 1.06 eV", "formation_energy_in_r2scan_ev": 3.39, "bonds_of_the_added_Eu": "N at 2.20, N at 2.22, N at 2.25, N at 2.28, O at 2.52, N at 2.80, O at 2.92 Å", "atoms_with_most_spin": [{"atom": "Eu110", "spin": 6.03}, {"atom": "N36", "spin": 0.8, "from_the_added_atom_angstrom": 4.4, "bonds": "Si at 1.69, Si at 1.69 Å"}], "unpaired_electrons_tried_in_either_method": [7], "starts": {"HSE06": 3, "r²SCAN": 15}, "largest_force_ev_per_angstrom": 0.017, "relaxed_positions_of_atoms_that_moved_over_0.15_angstrom": {"N4": [8.6, 7.41, 9.72], "N6": [9.2, 7.9, 1.57], "N10": [1.72, 1.13, 11.06], "N12": [3.77, 10.44, 1.53], "N14": [0.52, 10.31, 5.6], "N15": [8.79, 9.99, 10.5], "N19": [2.19, 6.25, 10.28], "N20": [2.0, 9.96, 7.93], "N30": [7.37, 9.56, 8.2], "N32": [10.01, -0.27, 8.08], "N36": [0.93, 2.89, 2.08], "N37": [0.16, 8.25, 10.44], "N39": [1.57, 3.92, 10.64], "O47": [1.95, 0.76, 3.61], "O48": [5.87, 8.17, 9.89], "O49": [2.61, 9.11, 10.47], "O50": [10.38, 1.6, 3.91], "O53": [9.25, 1.47, 6.25], "O55": [7.54, 1.32, 1.53], "O58": [7.88, 3.53, 6.52], "O59": [10.17, 2.54, 10.84], "O62": [6.46, 7.03, 7.91], "Si72": [7.23, 8.07, 8.94], "Si77": [2.34, 5.2, 0.65], "Si78": [10.47, 3.03, 3.13], "Si79": [3.03, 0.24, 0.14], "Si91": [5.22, 6.92, 9.03], "Si93": [10.57, 0.79, 6.93], "Si98": [7.31, 0.07, 0.57], "Si100": [0.49, 0.28, 4.07], "Si104": [0.88, 2.65, 0.4], "Si107": [8.61, -0.05, 8.89], "Si108": [9.46, 8.38, 10.87], "Eu110": [0.56, 10.32, 9.65]}}, {"charge": "−1", "unpaired_electrons": 6, "carriers": "on or beside the defect", "lowest_of_the_charges_tried_at_fermi_levels": "above 1.06 eV and below 3.30 eV", "formation_energy_in_r2scan_ev": 3.8, "correction_included_in_hse06_ev": 0.05, "bonds_of_the_added_Eu": "N at 2.19, N at 2.21, N at 2.27, N at 2.31, O at 2.54, N at 2.79, O at 2.92, O at 3.07 Å", "atoms_with_most_spin": [{"atom": "Eu110", "spin": 6.04}], "unpaired_electrons_tried_in_either_method": [6], "starts": {"HSE06": 1, "r²SCAN": 10}, "largest_force_ev_per_angstrom": 0.048, "relaxed_positions_of_atoms_that_moved_over_0.15_angstrom": {"N4": [8.6, 7.4, 9.72], "N6": [9.19, 7.89, 1.56], "N10": [1.84, 1.21, 10.84], "N12": [3.74, 10.46, 1.51], "N14": [0.49, 10.3, 5.6], "N15": [8.79, 9.98, 10.51], "N19": [2.2, 6.26, 10.28], "N20": [2.0, 9.96, 7.92], "N30": [7.36, 9.56, 8.2], "N32": [10.01, -0.28, 8.09], "N36": [0.93, 2.79, 2.06], "N37": [0.16, 8.26, 10.44], "N39": [1.56, 3.93, 10.64], "O47": [1.95, 0.71, 3.67], "O48": [5.86, 8.16, 9.88], "O49": [2.62, 9.11, 10.46], "O53": [9.21, 1.43, 6.26], "O55": [7.58, 1.3, 1.56], "O59": [10.19, 2.52, 10.81], "O62": [6.46, 7.03, 7.91], "O64": [4.05, 0.33, 9.72], "O65": [0.02, 9.73, 2.83], "Si72": [7.23, 8.06, 8.94], "Si77": [2.31, 5.19, 0.66], "Si79": [3.06, 0.26, 0.08], "Si91": [5.22, 6.91, 9.02], "Si93": [10.55, 0.77, 6.93], "Si98": [7.33, 0.07, 0.59], "Si100": [0.45, 0.3, 4.07], "Si104": [0.91, 2.63, 0.46], "Si107": [8.61, -0.06, 8.9], "Si108": [9.47, 8.37, 10.86], "Eu110": [0.55, 10.37, 9.68]}}, {"charge": "−2", "unpaired_electrons": 7, "carriers": "on or beside the defect", "lowest_of_the_charges_tried_at_fermi_levels": "above 3.30 eV", "formation_energy_in_r2scan_ev": 6.31, "correction_included_in_hse06_ev": 0.67, "bonds_of_the_added_Eu": "N at 2.30, N at 2.34, N at 2.40, N at 2.49, O at 2.68, N at 2.72, O at 2.92, O at 2.96 Å", "atoms_with_most_spin": [{"atom": "Eu110", "spin": 6.89}], "unpaired_electrons_tried_in_either_method": [7], "starts": {"HSE06": 1, "r²SCAN": 9}, "largest_force_ev_per_angstrom": 0.027, "relaxed_positions_of_atoms_that_moved_over_0.15_angstrom": {"N4": [8.58, 7.39, 9.72], "N6": [9.18, 7.9, 1.56], "N10": [1.99, 1.33, 10.82], "N12": [3.76, 10.47, 1.5], "N14": [0.49, 10.31, 5.59], "N15": [8.76, 9.95, 10.49], "N19": [2.24, 6.27, 10.27], "N20": [2.01, 9.94, 7.92], "N27": [8.1, 1.55, 8.67], "N30": [7.33, 9.57, 8.22], "N32": [9.98, -0.33, 8.03], "N36": [0.94, 2.8, 2.06], "N37": [0.15, 8.16, 10.43], "N39": [1.53, 3.97, 10.64], "N42": [4.68, 9.69, 7.24], "O45": [6.38, 0.75, 10.51], "O47": [1.95, 0.72, 3.66], "O48": [5.84, 8.14, 9.88], "O49": [2.66, 9.1, 10.5], "O50": [10.31, 1.61, 3.94], "O53": [9.23, 1.48, 6.25], "O55": [7.67, 1.26, 1.58], "O58": [7.86, 3.52, 6.54], "O59": [10.21, 2.53, 10.82], "O62": [6.45, 7.03, 7.91], "O64": [4.1, 0.27, 9.7], "O65": [0.02, 9.73, 2.83], "Si72": [7.21, 8.06, 8.95], "Si77": [2.31, 5.22, 0.65], "Si79": [3.09, 0.27, 0.06], "Si91": [5.21, 6.9, 9.02], "Si93": [10.54, 0.76, 6.93], "Si98": [7.34, 0.06, 0.59], "Si100": [0.45, 0.3, 4.07], "Si104": [0.97, 2.64, 0.46], "Si107": [8.62, -0.09, 8.88], "Si108": [9.48, 8.36, 10.85], "Eu110": [0.46, 10.46, 9.79]}}]}